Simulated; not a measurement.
{"formula": "SrMgF4", "space_group": "Cmc2_1", "property": "point defect", "of": {"defect": "F vacancy", "site": ["F", "4a", 0, 0.4659, 0.3888]}, "method": {"name": "r²SCAN supercell at one k-point, searched from several starting structures in PBEsol, corrected for its size, and set against HSE06's band edges", "program": "VASP 6.6.1, with our DFT code for the band edges and the permittivity, and pydefect 0.10.1 for the correction", "known_error": "Seven anion vacancies' levels were 0.6 eV from measured ones on average; formation energies were 0.5 eV off for Schottky and Frenkel pairs, nearly all in halides, and a like calculation of neutral oxygen vacancies was 0.8 eV off."}, "notes": ["The remaining notes are on the crystal's structure and ground state.", "The gap of a halide in r²SCAN is typically 25 to 35% too narrow, by our tests."], "caution": "Some of these results are doubtful; see the notes after them.", "structure": {"cell": {"a": 3.942, "b": 14.403, "c": 5.61}, "sites": [["Sr", "4a", 0, 0.1578, 0], ["Mg", "4a", 0, 0.4156, 0.0532], ["F", "4a", 0, 0.0844, 0.5743], ["F", "4a", 0, 0.2984, 0.2457], ["F", "4a", 0, 0.3384, 0.7684], ["F", "4a", 0, 0.4659, 0.3888]], "relaxed_in": "r²SCAN", "starting_structure": "a measured one from the Crystallography Open Database"}, "values": {"host_band_gap_eV": 9.12, "stable_charges": [1, 0, -1], "transition_levels": [{"charges": "+1/0", "above_valence_band_eV": 7.67, "below_conduction_band_eV": 1.45}, {"charges": "0/-1", "above_valence_band_eV": 7.94, "below_conduction_band_eV": 1.18}], "formation_energy_with_fermi_level_at_valence_band_top_eV": {"+1": -6.37, "0": 1.3, "-1": 9.24}, "formation_energy_with_fermi_level_in_mid_gap_eV": -1.81, "growth_for_these_energies": {"favours_the_defect": "most", "chemical_potentials_from_elements_at_0_K_eV": {"F": -5.75}, "in_equilibrium_with": ["the phases into which the crystal would decompose, in its place", "elemental Mg", "solid MgF₂ from the Materials Project"]}, "opposite_growth": {"chemical_potentials_from_elements_at_0_K_eV": {"F": -1.09}, "in_equilibrium_with": ["the phases into which the crystal would decompose, in its place", "F₂ gas at 1000 K and 1 bar"], "adds_to_formation_energy_eV": 4.66}, "unpaired_electrons": {"+1": 0, "0": 1, "-1": 0}, "capture_of_a_carrier": {"charge_before": 0, "captures": "hole", "zero_phonon_line_eV": 7.68, "relaxation_energy_eV": 2.48, "mean_phonon_energy_meV": 39, "huang_rhys_factor": 63.9, "classical_barrier_to_nonradiative_capture_eV": 2.71, "emission_peak_if_radiative_eV": 5.19, "emission_width_at_300_K_eV": 0.92}}, "ground_state": {"method": "r²SCAN", "program": "our DFT code", "energy_above_hull_meV_per_atom": 18, "magnetic_order": "none"}, "notes_on_the_results": {"notes": ["Charges from +1 to −1 were calculated, in a supercell of 72 atoms whose images lie 10.9 Å apart. There, at one mean-value k-point, away from Γ, VASP relaxed ten defect structures with PBEsol, and then, with r²SCAN, the best at each charge that the defect held. A relaxation stops, often at its first step in the second functional, once it is predicted to gain under 4 meV more in the first or 8 meV in the second, and that gain is counted. One that runs out of steps may have up to 50 meV left. The size correction (after Kumagai and Oba) uses a static permittivity of 6.8 to 16.4 by axis. Of three sites it is on the one that is lowest at a charge of +1, by 0.24 and 0.41 eV in PBEsol. Its other charges were started only there, and on another site its levels may differ. Of the four sites that F has, only three were calculated.", "Aligned by the mean electrostatic potential, HSE06's valence-band top lies 1.08 eV below r²SCAN's, and its conduction-band bottom 0.30 eV above r²SCAN's, whose gap is 7.75 eV with the supercell's settings. Unless it is said below, a deep level stays put while those edges move, so its depth changes by that edge's shift.", "At a charge of +1, one F atom nearby moves 1.3 Å, to lie between two empty sites, and then has 2 Mg at 2.08 to 2.26 Å, 2 Sr at 2.49 Å and 1 F at 2.50 Å, while one other F atom moves 0.8 Å towards the site. At a charge of 0, with one unpaired electron and 33% of the atoms' spin on two Mg, its 2 nearest Mg (at first 1.94 to 2.02 Å away) move by under 0.05 Å on average. At a charge of −1, its 2 nearest Mg (at first 1.94 to 2.02 Å away) move about 0.2 Å inwards.", "These energies put the crystal 18 meV per atom above its competing phases of other formulas, which is within the functional's error, so it is taken as level with them, which narrows the chemical potentials' range or fixes them.", "At a charge of 0 the defect can capture a hole from the valence-band top, which frees 7.68 eV. The atoms then move, by 10.2 amu^½ Å in mass-weighted distance, and give 2.48 eV to phonons, so the emission peaks at 5.19 eV. Of that relaxation, 0.77 eV is the correction for the cell's size, mostly for the ions' polarisation beyond it. The motion and its forces are only those within the cell. By the forces that set off that motion, the phonons' mean energy is 39 meV, and so the Huang–Rhys factor is 64. That makes the band 0.73 eV wide at half its height in the cold, and 0.92 eV at 300 K. The two states' parabolas cross 2.7 eV up, which is the classical barrier to capture without light. Any error in HSE06's gap passes into these energies. Stiff modes rule the phonons' mean energy, so the Huang–Rhys factor is a lower bound. The hole is taken from its band's edge, though by this method it first traps itself in this crystal, by 2.20 eV, which would lower the zero-phonon line by as much. In our tests in GaN, this method's emission peaks were 0.15 to 0.9 eV too low.", "F₂ is taken as no richer than at 1000 K and 1 bar, and all else is at 0 K. With the Fermi level less than 6.37 eV above the valence-band top its energy is below zero, so it would form until it had pushed the Fermi level back.", "Only the nearest neighbours are listed, so longer bonds may be left out. HSE06 often makes so wide a gap too narrow, by a few tenths of an eV or, in the widest, by over 2 eV, so levels may lie further from one edge or both than is given, and one just inside the true gap may be missed. The edges' error also passes into the formation energies of charged states, and of those with a shallow or localised carrier.", "Another form of this crystal is 2 meV per atom lower, so this one may be unstable to a distortion that this supercell can't hold."]}, "run_times": {"this_property": ["Our DFT code, r²SCAN single point (12 atoms, 60 k-points): 10 s on 4 vCPUs (AMD EPYC).", "Our DFT code, HSE06 single point with band energies (12 atoms, 36 k-points, bands at 3 k-points): 34 s on 16 vCPUs (AMD EPYC).", "Our DFT code, r²SCAN single point with band energies (12 atoms, 144 k-points, bands at 4 k-points): 12 s on 4 vCPUs (AMD EPYC).", "Our DFT code, r²SCAN DFPT Γ-point phonons, permittivity and Born charges with their ground state (12 atoms, 60 k-points, further k-points of its own for the field's response): 22 s on 16 vCPUs (AMD EPYC).", "pydefect, finite-size charge corrections, 11 runs: 2 to 3 s each on 4 vCPUs, summing to 25 s.", "Its runs, timed or not, include those on the perfect crystal, and any on an element, but not those behind its hull of competing phases."]}}